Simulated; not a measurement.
{"formula": "Cu2US4", "space_group": "Imma", "property": "band gap", "method": {"name": "HSE06, without phonons or spin–orbit coupling", "program": "dft", "known_error": "In our tests HSE06 left no gap in two magnets that are measured to have one of about 1 eV or more."}, "notes": ["The calculation keeps the crystal's symmetry, so it could miss a gap that needs orbitals or charges to order, or atoms to pair.", "The remaining notes are on the crystal's structure and ground state.", "A partly filled 5f shell has several states in r²SCAN, and a calculation can end in one that is up to 0.1 eV per atom above the lowest, with another gap and another ranking of the magnetic orders.", "The ground state's moments on uranium are the spins alone, without the orbital moments that spin–orbit coupling brings. The real moments on uranium, and their order, may be quite different, or they may vanish.", "r²SCAN puts the filled 5f levels of uranium too high and the empty ones too low, which can close a gap.", "r²SCAN can give a metal moments that are too large, or that the real one lacks, and can choose the wrong order."], "caution": "Some of these results are doubtful; see the notes after them.", "values": {"band_gap_eV": 0.0}, "structure": {"cell": {"a": 7.447, "b": 7.888, "c": 9.406}, "sites": [["Cu", "4c", 0.25, 0.25, 0.25], ["Cu", "4e", 0, 0.25, 0.6488], ["U", "4a", 0, 0, 0], ["S", "8h", 0, 0.0216, 0.2684], ["S", "8i", 0.2439, 0.25, 0.9984]], "relaxed_in": "r²SCAN", "starting_structure": "a calculated one from the Alexandria database"}, "ground_state": {"method": "r²SCAN", "program": "dft", "energy_above_hull_meV_per_atom": 107, "band_gap_eV": 0.0, "band_gap_with_spin_orbit_eV": 0.0, "magnetic_order": "antiferromagnetic"}, "notes_on_the_results": {"notes": ["The moments change markedly in HSE06: one on U is 1.19 μB and has turned over, against 1.21 μB in r²SCAN."]}, "run_times": {"this_property": ["HSE06 single point with band energies, 2 runs (28 atoms, 36 k-points, bands at 12 k-points, spin-polarised): 40 to 58 min each on 32 vCPUs (Intel Xeon).", "PBEsol+U single point, 3 runs (28 atoms, 4 k-points, spin-polarised): 14 to 25 s each on 4 vCPUs (AMD EPYC), summing to 55 s.", "PBEsol+U search for the lowest filling of the orbitals (28 atoms, 4 k-points, spin-polarised, light settings): 36 s on 4 vCPUs (AMD EPYC).", "Together these used 52 vCPU-hours."]}}